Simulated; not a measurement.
{"formula": "MgCd2O3", "space_group": "P-3m1", "property": "effective masses", "method": {"name": "r²SCAN without spin–orbit coupling or phonons, as the bare bands' conductivity masses, averaged over each edge's carriers at 300 K", "program": "The DFT code and BoltzTraP2 26.3.1", "known_error": "In our tests against HSE06 with spin–orbit coupling, r²SCAN's mean masses were 8% off for the electrons of 12 semiconductors and 13% off for the holes of nine, which were mostly too light."}, "notes": ["A carrier's mass is the harmonic mean over directions.", "The distance to the next band is the least at one k-point, among the states within 0.1 eV of the edge.", "The remaining notes are on the crystal's structure and ground state.", "The gap of an oxide of Zn, Cd, In or tetravalent Sn in r²SCAN is often half the real one."], "values": {"electron_mass_mₑ": 0.22, "electron_masses_by_direction_mₑ": {"in the ab plane": 0.22, "along c": 0.21}, "electron_density_of_states_mass_mₑ": 0.21, "effective_density_of_conduction_states_at_300_K_per_cm3": 2.5e+18, "conduction_bottom_at": "Γ", "distance_to_the_next_conduction_band_eV": 3.57, "hole_mass_mₑ": 1.2, "hole_masses_by_direction_mₑ": {"in the ab plane": 1.6, "along c": 0.82}, "hole_density_of_states_mass_mₑ": 8.7, "effective_density_of_valence_states_at_300_K_per_cm3": 6.4e+20, "valence_top_at": "L", "distance_to_the_next_valence_band_eV": 0.0}, "structure": {"cell": {"a": 3.197, "c": 8.001}, "sites": [["Mg", "1a", 0, 0, 0], ["Cd", "2d", "1/3", "2/3", 0.3234], ["O", "1b", 0, 0, 0.5], ["O", "2d", "1/3", "2/3", 0.858]], "relaxed_in": "r²SCAN", "starting_structure": "a calculated one from the Open Quantum Materials Database"}, "ground_state": {"method": "r²SCAN", "program": "dft", "energy_above_hull_meV_per_atom": 52, "magnetic_order": "none"}, "run_times": {"this_property": ["r²SCAN single point with band energies, 5 runs (6 atoms, 144 k-points): from 6 s (bands at 91 k-points) to 12 s (bands at 263 k-points) on 4 vCPUs (AMD EPYC), summing to 49 s.", "BoltzTraP2, band interpolation and Boltzmann transport (6 atoms, 5 bands, 609 irreducible k-points): 18 s on 4 vCPUs (AMD EPYC).", "Together these used 4.5 vCPU-minutes."]}}